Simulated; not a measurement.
{"formula": "LaWN3", "space_group": "R3c", "property": "electric field gradients and quadrupole couplings", "method": {"name": "r²SCAN", "program": "dft", "known_error": "In our tests on 74 crystals, 83 quadrupole couplings of various elements lay typically 10% from the measured ones, and within 25% four times in five, though small ones can be far off."}, "notes": ["The gradients are for atoms at rest. Vzz is the tensor's principal value of largest size. A coupling is the size of eQVzz/h, for the isotope's tabulated quadrupole moment Q (Stone, IAEA, INDC(NDS)-0833, 2021).", "Spin–orbit coupling is left out, which can move the gradients at and beside W. In our tests it moved some heavy elements' by next to nothing, and Bi's in Bi₂Se₃ by over half.", "We haven't compared a gradient at W with measurement, so the known error doesn't cover it.", "The remaining notes are on the crystal's structure and ground state.", "The gap in r²SCAN is typically 20 to 30% too narrow, by our tests."], "values": {"sites": {"La": {"Vzz_1e21_V_per_m2": 4.48, "asymmetry": 0.0, "isotope": "139La", "quadrupole_coupling_size_MHz": 22.3, "highest_NQR_line_MHz": 4.78}, "W": {"Vzz_1e21_V_per_m2": 15.4, "asymmetry": 0.0}, "N": {"Vzz_1e21_V_per_m2": -1.4, "asymmetry": 0.5, "Vzz_axis": "at 21° to its shortest bond (to W)", "isotope": "14N", "quadrupole_coupling_size_MHz": 0.694, "highest_NQR_line_MHz": 0.607}}}, "structure": {"cell": {"a": 5.681, "c": 13.925}, "sites": [["La", "6a", 0, 0, 0], ["W", "6a", 0, 0, 0.2479], ["N", "18b", 0.0006, 0.4511, 0.0186]], "relaxed_in": "r²SCAN", "starting_structure": "a calculated one from the Materials Project"}, "ground_state": {"method": "r²SCAN", "program": "dft", "energy_above_hull_meV_per_atom": 0, "magnetic_order": "none"}, "notes_on_the_results": {"notes": ["By Löwdin's projections, N's p orbital along the axis of Vzz holds 1.41 electrons, and the two across it 1.37 each on average. These counts move charge from anions to cations, so they compare only between sites with like neighbours, and to about 0.03 electron. In our tests an imbalance of under 0.2 electron followed the gradient poorly."]}, "run_times": {"this_property": ["r²SCAN single point with electric field gradients (10 atoms, 7×7×7 k-mesh): 10 s on 4 vCPUs (AMD EPYC).", "r²SCAN single point (10 atoms, 7×7×7 k-mesh): 15 s on 4 vCPUs (AMD EPYC).", "Together these used 1.7 vCPU-minutes."]}}